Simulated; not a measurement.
{"step": "ring-C6* → chain-C6*", "abbreviations": {"ring-C6": "a ring of bare carbon atoms, C6", "chain-C6": "a chain of bare carbon atoms, C6"}, "face": "C54-TiSi₂(111)", "about": "Part of a survey of atoms and small clusters of C, B, Si and P, some with N or O, which a precursor or co-reactant might leave in the thermal atomic layer deposition of TiSi2 on itself. The slab was cut from the crystal at rev-vdW-DF2's lattice (a = 4.805, b = 8.267, c = 8.541 Å), and is 6.9 Å thick, with its lowest 42% of atoms held and Si outermost. In rev-vdW-DF2 it had the lowest surface energy of 26 endings of 9 low-index faces that aren't polar, each in its smallest cell, at chemical potentials midway between those of the film's equilibria with its two neighbouring solids. In rev-vdW-DF2's tests of this slab with Cl, CO and an adatom, a finer k-mesh than the energies' moved an energy of adsorption by up to 0.01 eV (1.1%), a wider cell (where the site was the same) by 0.006 eV (0.5%), and more held layers by 0.04 eV (3.5%), where the percentages are of those energies' mean size. The film is taken to be this form of the crystal, though it may grow in another, or be amorphous.", "method": "Plane-wave PAW DFT in our DFT code. rev-vdW-DF2 made the structures and vibrations, from starts that learned potentials proposed, and r²SCAN+rVV10, optB88-vdW and RPBE are single points on those structures. optB88-vdW is close kin to rev-vdW-DF2, so their agreement shows little, and RPBE has no dispersion, so it binds large fragments too weakly. A star marks what is adsorbed. Each fragment is alone in its cell on a clean face, where a film that grows is crowded and rough. Energies are electronic, with no zero-point energy unless they say so. The slab is Ti24Si48, with its lowest 30 atoms held, in a cell of 1.36 nm² by 22.5 Å, with a dipole correction. Its k-mesh is 2×2 shifted for structures and 3×3 for energies, which are extrapolated from a Gaussian smearing of 0.2 eV. Each energy had a search for lower electronic states. rev-vdW-DF2's also tested for a magnet, and the other methods have spin only where it found one. Wavenumbers are with the slab held still, so by the reduced mass the stretch of a bond to one of its atoms is too low, by up to about half where that atom is much the lighter. Reactants and products are each at their lowest found, and apart, from runs that aren't among those timed here. Atoms count as bonded within 1.22 times the sum of their covalent radii plus 0.1 Å, and hollows of different stacking aren't told apart.", "search": "The learned potential PET-MAD began 18 scans and 40 guesses with the bonds half made, and refined the lowest, which it also tried at 24 other places. Another learned potential climbed from 32 copies of the lowest tops. DFT tried 3 of the lowest paths, and a lower one may exist. Moves between sites and conformers are taken to be faster than the step. One calculator jumped between all these structures, which is the likely cause of any warning on its trajectory's energy.", "known_errors": ["Against 15 barriers of small molecules on Ru, Rh, Ir and NiAl, derived from measurements (three are those of functionals that match molecular beams, one of them RPBE), the mean absolute error was 0.41 eV (46% of the mean size) in rev-vdW-DF2, 0.50 (55%) in r²SCAN+rVV10, 0.35 (39%) in optB88-vdW and 0.16 (18%) in RPBE. On average rev-vdW-DF2 put the 7 from the gas 0.56 eV (77%) too low, the 5 splittings on the surface 0.29 eV (31%) too low and the 3 recombinations 0.28 eV (22%) too high. In rev-vdW-DF2, 29 differences between them of over 0.2 eV (0.87 on average) were 58% off, and 86% had the right sign. So rev-vdW-DF2 missed our pass mark (0.2 eV and 25%, with differences under 50% off and 85% right in sign). RPBE met it. Trends between faces are barely tested. No measured case had a halogen, a precursor or a large ligand, or was on Mo or a silicide.", "No measured case had B, Si, P, a bare cluster or a C–C scission, and the error in an energy of formation grows with each atom.", "A random 162 steps were searched again on PET-MAD alone, about three times as hard and from another seed. In rev-vdW-DF2 its top was over 0.1 eV lower (about 14% of a typical barrier) in 24, and that much higher in 11. Only 10 of the lower ones were converged saddles that lead to the products, and those were at most 0.5 eV lower.", "As a test of the program alone, VASP made r²SCAN+rVV10 single points on the same structures for 1099 steps of smaller fragments without spin. Its barriers differed from our DFT code's by a mean 0.004 eV (0.6% of their mean size), and by at most 0.03."], "outcome": "The top is a saddle that was converged on DFT's forces, with a negative curvature along its mode. DFT relaxations from its two sides gave the structures before and after it. Those could stop at 0.05 eV/Å, so either may be a shelf and no true minimum.", "top_above_the_reactants_eV": {"rev-vdW-DF2": 1.08, "r²SCAN+rVV10": 1.14, "optB88-vdW": 1.11, "RPBE": 1.09, "range": "0.06 eV, 5% of their mean size (0.06 eV without RPBE)"}, "reaction_energy_eV": {"rev-vdW-DF2": -0.86, "r²SCAN+rVV10": -0.92, "optB88-vdW": -0.8, "RPBE": -0.87, "range": "0.12 eV, 14% of their mean size (0.12 eV without RPBE)", "signs": "agree"}, "rates": {"about": "By transition-state theory, at kT/h over the highest in free energy of the top and the two sides, with no tunnelling, diffusion or count of equivalent paths. Where two fragments meet, a constant is per site, and is to be multiplied by both coverages. The adsorbate's atoms vibrate harmonically on a rigid slab, with imaginary modes and those under 50 cm⁻¹ raised to that, which understates the entropy of what is loosely bound.", "°C": [200, 300, 400], "forward": {"rev-vdW-DF2_zero_point_change_to_the_top_eV": -0.09, "rev-vdW-DF2_prefactor_over_the_top_at_300_°C_per_s": "2.1e+13", "log10_rate_constant_per_s": {"rev-vdW-DF2": [2.7, 4.6, 6.0], "r²SCAN+rVV10": [2.0, 4.1, 5.5], "optB88-vdW": [2.4, 4.4, 5.8], "RPBE": [2.6, 4.5, 5.9], "range": [0.7, 0.5, 0.5], "range_without_RPBE": [0.7, 0.5, 0.5]}}, "backward": {"rev-vdW-DF2_zero_point_change_to_the_top_eV": -0.02, "rev-vdW-DF2_prefactor_over_the_top_at_300_°C_per_s": "1.3e+13", "log10_rate_constant_per_s": {"rev-vdW-DF2": [-7.4, -3.7, -1.2], "r²SCAN+rVV10": [-8.7, -4.8, -2.1], "optB88-vdW": [-7.0, -3.5, -1.0], "RPBE": [-7.6, -4.0, -1.4], "range": [1.7, 1.3, 1.1], "range_without_RPBE": [1.7, 1.3, 1.1]}}}, "in_rev-vdW-DF2": {"apart": {"ring-C6*": "C to 1 Si and 2 Ti; C to 1 Si and 1 Ti (×5)", "chain-C6*": "C to 2 Si and 1 Ti; C to 1 Si and 1 Ti (×2); C to 1 Si and 2 Ti (×2); C to 2 Si and 3 Ti"}, "along_the_path": {"before": {"eV_against_the_top_on_the_structures_mesh": -1.05, "parting_C1–C6_Å": 1.44, "bonded": "C to 1 Si and 1 Ti (×5); C to 1 Si and 2 Ti"}, "top": {"eV_against_the_top_on_the_structures_mesh": 0.0, "parting_C1–C6_Å": 2.1, "bonded": "C to 1 Si and 2 Ti (×3); C to 1 Si and 1 Ti (×3)"}, "after": {"eV_against_the_top_on_the_structures_mesh": -1.63, "parting_C1–C6_Å": 4.21, "bonded": "C to 2 Si and 2 Ti (×2); C to 1 Si and 1 Ti (×3); C to 1 Si and 2 Ti"}}, "at_the_top": {"bonds_to_the_slab_Å": {"C1–Si(s)": [1.8], "C1–Ti(s)": [2.25, 2.43], "C2–Si(s)": [1.9], "C2–Ti(s)": [2.19], "C3–Si(s)": [1.91], "C3–Ti(s)": [2.23], "C4–Si(s)": [1.86], "C4–Ti(s)": [2.26], "C5–Ti(s)": [2.29, 2.33], "C5–Si(s)": [2.37], "C6–Si(s)": [1.9], "C6–Ti(s)": [2.44, 2.47]}, "own_bonds_Å": {"C1–C2": 1.43, "C2–C3": 1.45, "C3–C4": 1.44, "C4–C5": 1.42, "C5–C6": 1.34}, "bader_charge_e": -4.7, "bader_charges_e": {"C1": -1.16, "C2": -0.72, "C3": -0.74, "C4": -0.76, "C5": -0.42, "C6": -0.88}, "work_function_eV": {"clean": 4.68, "with_it": 4.72}, "d_band_centre_of_the_bonded_atoms_when_clean_eV": 1.07, "largest_move_of_a_slab_atom_Å": 1.53, "wavenumbers_cm-1": "320i 252 297 327 346 396 463 499 546 568 637 659 866 962 1068 1194 1259 1501", "structure_Å": "C1 0.00 0.00 0.36; C2 1.04 0.88 0.78; C3 0.92 2.31 0.98; C4 -0.31 3.01 0.73; C5 -1.52 2.33 0.38; C6 -1.82 1.05 0.17; Ti(s) 0.50 -1.27 -1.66; Ti(s) 0.22 1.73 -1.06; Si(s) -1.19 -1.33 0.62; Si(s) 2.36 0.28 -0.43; Si(s) 2.27 3.43 0.23; Si(s) -0.60 4.31 -0.57; Ti(s) -2.53 2.49 -1.67; Si(s) -3.36 0.18 -0.54"}}, "doubts": ["Some of these results are doubtful; see the notes after them."], "notes_on_the_results": {"doubts": ["ring-C6* moves an atom of the slab by 1.5 Å, so it doesn't simply lie on the face as that was cut.", "chain-C6* moves an atom of the slab by 0.92 Å, so it doesn't simply lie on the face as that was cut.", "The top moves an atom of the slab by 1.53 Å, so it doesn't simply lie on the face as that was cut."]}, "run_times": ["a search for a fragment's poses with the learned potential PET-MAD (78 atoms): 669 s on 16 vCPUs (AMD EPYC).", "a search for a step's saddles with the learned potential PET-MAD (78 atoms): 441 s on 16 vCPUs (Intel Xeon).", "rev-vdW-DF2 search for a saddle and its ends in our DFT code, with the learned potential PET-MAD choosing the steps, 2 runs (78 atoms): 620 to 2,019 s each on 16 vCPUs (AMD EPYC, Intel Xeon).", "rev-vdW-DF2 relaxation of a slab in our DFT code (72 atoms): 25 s on 16 vCPUs (AMD EPYC).", "rev-vdW-DF2 single point on a slab in our DFT code, with a search for lower electronic states, 3 runs (72 to 78 atoms): 15 to 196 s each on 16 vCPUs (AMD EPYC).", "r²SCAN+rVV10 single point on a slab in our DFT code, with a search for lower electronic states, 2 runs (72 to 78 atoms): 68 to 200 s each on 16 vCPUs (AMD EPYC, Intel Xeon).", "optB88-vdW single point on a slab in our DFT code, with a search for lower electronic states, 2 runs (72 to 78 atoms): 23 to 78 s each on 16 vCPUs (AMD EPYC, Intel Xeon).", "RPBE single point on a slab in our DFT code, with a search for lower electronic states, 2 runs (72 to 78 atoms): 31 to 80 s each on 16 vCPUs (AMD EPYC, Intel Xeon).", "searches for saddles and their ends with a learned potential, and not DFT (78 atoms): 32 s on one shared H100.", "rev-vdW-DF2 force constants of an adsorbate by finite differences in our DFT code (78 atoms): 439 s on 16 vCPUs (AMD EPYC)."]}